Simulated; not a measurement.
{"formula": "AgBi2InS5", "space_group": "Cmc2_1", "property": "point defect", "of": {"defect": "Sn on Bi's site", "site": ["Bi", "4a", 0, 0.347, 0.2778]}, "method": {"name": "HSE06 supercell at one k-point, with the atoms held where r²SCAN left them after a search in PBEsol, and corrected for its size", "program": "VASP 6.6.1, with our DFT code for the band gap and the permittivities, and pydefect 0.10.1 for the correction"}, "notes": ["Charges from +1 to −1 were calculated, in a supercell of 54 atoms whose images lie 10.6 Å apart. There, at one mean-value k-point, away from Γ, VASP relaxed eleven defect structures with PBEsol, and then, with r²SCAN, the best at each charge that the defect held. A relaxation stops, often at its first step in the second functional, once it is predicted to gain under 4 meV more in the first or 8 meV in the second, and that gain is counted. One that runs out of steps may have up to 50 meV left. The size correction (after Kumagai and Oba) uses a static permittivity of 16 to 84 by axis. Of two sites it is on the one that is lowest at a charge of −1, by 0.21 eV in PBEsol. Its other charges were started only there, and on another site its levels may differ.", "Only the nearest neighbours are listed, so longer bonds may be left out.", "The remaining notes are on the crystal's structure and ground state.", "r²SCAN puts Cu's and Ag's filled d levels too high, so such a compound's gap is typically 0.6 to 1.1 eV too narrow, and can close.", "With spin–orbit coupling a gap in r²SCAN is usually too narrow, so it needn't be nearer the real one than the gap without."], "structure": {"cell": {"a": 3.923, "b": 17.691, "c": 12.714}, "sites": [["Ag", "4a", 0, 0.0124, 0], ["Bi", "4a", 0, 0.347, 0.2778], ["Bi", "4a", 0, 0.4047, 0.7338], ["In", "4a", 0, 0.2937, 0.9828], ["S", "4a", 0, 0.0033, 0.6972], ["S", "4a", 0, 0.1453, 0.924], ["S", "4a", 0, 0.2064, 0.329], ["S", "4a", 0, 0.2192, 0.6136], ["S", "4a", 0, 0.4347, 0.9328]], "relaxed_in": "r²SCAN", "starting_structure": "a calculated one from the Alexandria database"}, "values": {"host_band_gap_eV": 1.86, "stable_charges": [1, -1], "transition_levels": [{"charges": "+1/-1", "above_valence_band_eV": 0.18, "below_conduction_band_eV": 1.68}]}, "ground_state": {"method": "r²SCAN", "program": "our DFT code", "energy_above_hull_meV_per_atom": 46, "magnetic_order": "none"}, "notes_on_the_results": {"notes": ["VASP then ran HSE06 on two of the defect's structures and on the perfect cell, with the atoms held. Those are the states that were stable in r²SCAN or might become so, and the hybrid hasn't tested any other charge. The valence-band top is the perfect cell's highest level, moved by r²SCAN's step from its k-point to the true top, and the gap of 1.9 eV is HSE06's by our DFT code. These values leave out spin–orbit coupling, which narrows the ground state's gap by 0.33 eV.", "As the Fermi level rises through the gap, the defect's charge goes from +1 to −1. (+1/−1) lies 0.18 eV above the valence-band top and 1.68 eV below the conduction-band bottom. It takes more than one electron at once (negative U), and there the charge 0 lies 0.17 eV higher by a hydrogen-like estimate.", "Counting from the valence-band top, the study from r²SCAN's energies, in the same gap, has (+1/−1) at 0.07 eV.", "At a charge of −1, it has 5 S at 2.61 to 3.25 Å, where Bi had 5 S at 2.57 to 3.09 Å. At a charge of +1, it has 5 S at 2.63 to 3.00 Å, where Bi had 5 S at 2.57 to 3.09 Å (of which 1 S is now 3.65 Å away), and lies 0.9 Å off the site, and one Ag atom has moved 1.1 Å away from the defect's site, and two S have formed a bond of 2.10 Å."], "on_the_method": {"known_error": "Twenty donors' levels were 0.13 eV from measured ones on average, but the eight deeper than 0.1 eV were 0.3 off and the worst 1.2."}}, "run_times": {"this_property": ["Our DFT code, r²SCAN single point (18 atoms, 24 k-points): 15 s on 4 vCPUs (AMD EPYC).", "Our DFT code, HSE06 single point with band energies (18 atoms, 60 k-points, bands at 3 k-points): 4.1 min on 32 vCPUs (Intel Xeon).", "Our DFT code, r²SCAN single point with band energies (18 atoms, 81 k-points, bands at 4 k-points): 27 s on 4 vCPUs (AMD EPYC).", "Our DFT code, r²SCAN DFPT Γ-point phonons, permittivity and Born charges with their ground state (18 atoms, 81 k-points, further k-points of its own for the field's response): 2.9 min on 16 vCPUs (AMD EPYC).", "Our DFT code, r²SCAN DFPT Γ-point phonons with their ground state (18 atoms, 240 k-points): 4.5 min on 16 vCPUs (AMD EPYC).", "pydefect, finite-size charge corrections, 12 runs: 2 to 5 s each on 4 vCPUs, summing to 37 s.", "Its runs, timed or not, include those on the perfect crystal, and the semilocal search for the defect's structures."]}}